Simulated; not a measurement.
{"material": "amorphous NbTaO₅ on InP", "family": "amorphous insulators on silicon, germanium and other cubic channels", "design": {"channel": "InP", "host": "Ta", "guest": "Nb", "share": 0.5, "nitrogen": 0}, "what": "one periodic stack of amorphous NbTaO₅ and InP(001), with two interfaces", "formula": "In48Nb19Ta19O107P40", "method": "A stack is periodic, with two abrupt interfaces on InP(001), and has no native oxide, interlayer, hydrogen or fixed charge. Both of the channel's faces end in In. The insulator has just enough extra anions to take the electrons of the faces' cut bonds. The insulator was melted and quenched between the faces by the learned potential PET-MAD, with every mass set to 25 u, under restraints that keep the channel whole, its back bonds free of anions, the anions apart and the film unpolarised. Then r²SCAN relaxed it for up to about eight steps at one k-point, with the channel's inner planes held, and lined up the two sides by the potentials at their atoms. The insulator's edges are medians over 6 cells of the glass alone, which PET-MAD quenched and r²SCAN relaxed. They are from PBE0 with 1/ε∞ of exact exchange, in one snapshot of PET-MAD's zero-point and 300 K vibrations. The channel's edges are HSE06's at r²SCAN's lattice, with the valence edge raised as spin–orbit coupling raises r²SCAN's. The code is our DFT code, but for the channel's lattice and spin–orbit shift and the glass's ε∞, which are VASP's.", "check_against_measurements": {"summary": "This method failed its check, against internal photoemission from one group on 12 channels and photoemission from seven groups on silicon. Between channels, a change in the insulator's conduction edge over the channel's valence edge was 0.68 eV off (root mean square), where 0.5 was allowed and predicting no change gives 0.70. A change of insulator was 0.69 eV off for electrons, against 0.64, and 0.87 for holes, against 0.92. Without silica, both were about twice as far off as predicting no change. Against internal photoemission, the conduction edges of insulators other than silica lay 0.5 eV too low on silicon, on average, and 0.5 eV too high on germanium. Barriers for holes were 0.7 eV too high on average, and Al₂O₃'s and HfO₂'s on silicon 0.9 to 2.3 eV too high. Nine of the alloy channels weren't compared, SiGe among them. The channel's gap, which the barrier for electrons subtracts, is unchecked, as are the density, the permittivity and the bonds.", "properties": {}}, "caveats": ["The potential feels no long-range field, and it sets where the ions near the interface end up, and so the interface's dipole. Melting eight pairs again in r²SCAN moved their mean barriers by up to 0.7 eV, and the standard errors leave that out.", "A stack has a gap if r²SCAN gives it over 0.3 eV at its one k-point. The others are averaged in, and the mean is unsound if they are the majority.", "By our own rule, a cell is partly crystallised if its cations' strongest Bragg peak is over half a perfect crystal's. Glassy ones have 0.15 to 0.4 of it, and some lie between.", "The hybrid's gaps of these glasses can miss those of real films by about 2 eV either way. Silica's is 9.9 eV against a measured 8.9 (Afanas'ev and Stesmans, 2000)."], "this_stack": {"electron_barrier_ev": 1.498, "hole_barrier_ev": 2.261, "r2scan_gap_at_one_k_point_ev": 1.708}, "mean_of_all_stacks": {"electron_barrier_ev": 1.304, "hole_barrier_ev": 2.455, "percent_with_a_gap": 100.0}, "partly_crystallised": false, "strongest_bragg_peak_of_the_cations": 0.234, "mean_atom_of_the_channel_faces": {"bonds_to_insulator_anions": 2.562, "bonds_to_insulator_cations": 0.062, "bonds_along_the_face": 0.0, "share_with_under_four_bonds": 0.0}, "largest_force_left_ev_angstrom": 0.149, "quench_ps": 13.8, "structure_from_learned_potential": {"lattice_angstrom": [[11.81, 0.0, 0.0], [0.0, 11.81, 0.0], [0.0, 0.0, 35.617]], "sites_fractional": [["In", 0.0096, 0.0055, 0.4143], ["In", 0.2422, 0.245, 0.4184], ["In", 0.0376, 0.4932, 0.4169], ["In", 0.238, 0.743, 0.4104], ["In", 0.5048, 0.0316, 0.4082], ["In", 0.7282, 0.2267, 0.4239], ["In", 0.4804, 0.4968, 0.4147], ["In", 0.7253, 0.7261, 0.4167], ["P", 0.1267, 0.3623, 0.3695], ["P", 0.3644, 0.1348, 0.3684], ["P", 0.1173, 0.8736, 0.3704], ["P", 0.3742, 0.6293, 0.3706], ["P", 0.6196, 0.3687, 0.3759], ["P", 0.8702, 0.1262, 0.3768], ["P", 0.6236, 0.8765, 0.3751], ["P", 0.8773, 0.6148, 0.3795], ["In", 0.9917, 0.244, 0.3311], ["In", 0.2478, 0.998, 0.3307], ["In", 0.991, 0.742, 0.3326], ["In", 0.2489, 0.4979, 0.3305], ["In", 0.5009, 0.2539, 0.3311], ["In", 0.752, 0.9993, 0.3327], ["In", 0.5022, 0.755, 0.3309], ["In", 0.7473, 0.4942, 0.3349], ["P", 0.125, 0.125, 0.2901], ["P", 0.375, 0.375, 0.2901], ["P", 0.125, 0.625, 0.2901], ["P", 0.375, 0.875, 0.2901], ["P", 0.625, 0.125, 0.2901], ["P", 0.875, 0.375, 0.2901], ["P", 0.625, 0.625, 0.2901], ["P", 0.875, 0.875, 0.2901], ["In", 0.0, 0.0, 0.2487], ["In", 0.25, 0.25, 0.2487], ["In", 0.0, 0.5, 0.2487], ["In", 0.25, 0.75, 0.2487], ["In", 0.5, 0.0, 0.2487], ["In", 0.75, 0.25, 0.2487], ["In", 0.5, 0.5, 0.2487], ["In", 0.75, 0.75, 0.2487], ["P", 0.125, 0.375, 0.2072], ["P", 0.375, 0.125, 0.2072], ["P", 0.125, 0.875, 0.2072], ["P", 0.375, 0.625, 0.2072], ["P", 0.625, 0.375, 0.2072], ["P", 0.875, 0.125, 0.2072], ["P", 0.625, 0.875, 0.2072], ["P", 0.875, 0.625, 0.2072], ["In", 0.0, 0.25, 0.1658], ["In", 0.25, 0.0, 0.1658], ["In", 0.0, 0.75, 0.1658], ["In", 0.25, 0.5, 0.1658], ["In", 0.5, 0.25, 0.1658], ["In", 0.75, 0.0, 0.1658], ["In", 0.5, 0.75, 0.1658], ["In", 0.75, 0.5, 0.1658], ["P", 0.125, 0.125, 0.1243], ["P", 0.375, 0.375, 0.1243], ["P", 0.125, 0.625, 0.1243], ["P", 0.375, 0.875, 0.1243], ["P", 0.625, 0.125, 0.1243], ["P", 0.875, 0.375, 0.1243], ["P", 0.625, 0.625, 0.1243], ["P", 0.875, 0.875, 0.1243], ["In", 0.9995, 0.0014, 0.0831], ["In", 0.2553, 0.2465, 0.0823], ["In", 0.0069, 0.4935, 0.0845], ["In", 0.2483, 0.7524, 0.0845], ["In", 0.4939, 0.0095, 0.0823], ["In", 0.7496, 0.2484, 0.0826], ["In", 0.5023, 0.4987, 0.0824], ["In", 0.7429, 0.7546, 0.0826], ["P", 0.1228, 0.3661, 0.0412], ["P", 0.3953, 0.1485, 0.0384], ["P", 0.1329, 0.8824, 0.043], ["P", 0.3645, 0.6206, 0.0449], ["P", 0.6274, 0.3728, 0.0405], ["P", 0.8768, 0.1264, 0.0406], ["P", 0.6151, 0.8817, 0.041], ["P", 0.8792, 0.6234, 0.0482], ["In", 0.0068, 0.2398, 0.9977], ["In", 0.2603, 0.0186, 0.007], ["In", 0.0, 0.7491, 0.0095], ["In", 0.2401, 0.4985, 0.0023], ["In", 0.5143, 0.2999, 0.9842], ["In", 0.7555, 0.9934, 0.0027], ["In", 0.487, 0.7446, 0.0054], ["In", 0.7802, 0.4837, 0.0076], ["Nb", 0.3311, 0.8702, 0.9277], ["O", 0.7593, 0.087, 0.4608], ["O", 0.4367, 0.833, 0.8882], ["O", 0.4352, 0.2001, 0.9435], ["O", 0.4745, 0.3836, 0.7114], ["O", 0.5811, 0.5689, 0.8945], ["O", 0.6489, 0.0255, 0.6359], ["O", 0.7703, 0.9637, 0.5351], ["O", 0.3742, 0.8843, 0.9783], ["O", 0.0745, 0.8101, 0.6137], ["O", 0.1458, 0.127, 0.9769], ["Nb", 0.1351, 0.1336, 0.9214], ["Nb", 0.2142, 0.8013, 0.5863], ["O", 0.9078, 0.7882, 0.8192], ["O", 0.902, 0.0214, 0.84], ["O", 0.3839, 0.3534, 0.4379], ["O", 0.8618, 0.9867, 0.6079], ["O", 0.0066, 0.5072, 0.9234], ["Ta", 0.3992, 0.1494, 0.7943], ["O", 0.7692, 0.5322, 0.509], ["Ta", 0.4124, 0.5199, 0.93], ["O", 0.9504, 0.3436, 0.8699], ["O", 0.4178, 0.3915, 0.8886], ["O", 0.1711, 0.6605, 0.6825], ["O", 0.0629, 0.6897, 0.8825], ["O", 0.1264, 0.6329, 0.4389], ["O", 0.4802, 0.9486, 0.7138], ["Ta", 0.6493, 0.6045, 0.9452], ["O", 0.556, 0.1716, 0.4424], ["O", 0.3056, 0.0197, 0.7787], ["Nb", 0.5438, 0.0649, 0.6708], ["O", 0.9756, 0.7092, 0.4979], ["O", 0.7463, 0.6485, 0.7963], ["O", 0.5863, 0.5781, 0.7601], ["O", 0.6582, 0.1765, 0.9639], ["O", 0.398, 0.4714, 0.7799], ["O", 0.3349, 0.1519, 0.463], ["O", 0.2436, 0.5404, 0.9384], ["O", 0.7454, 0.8719, 0.7195], ["O", 0.0218, 0.9933, 0.9267], ["O", 0.8152, 0.167, 0.8954], ["Nb", 0.9248, 0.1752, 0.857], ["O", 0.9549, 0.9513, 0.4665], ["O", 0.4972, 0.2126, 0.6663], ["O", 0.6595, 0.7647, 0.9269], ["Ta", 0.4029, 0.0546, 0.558], ["Nb", 0.7142, 0.0293, 0.5828], ["O", 0.6456, 0.7932, 0.8421], ["Nb", 0.119, 0.7048, 0.4922], ["O", 0.4631, 0.1643, 0.5239], ["O", 0.0708, 0.1383, 0.8715], ["O", 0.5345, 0.0464, 0.7838], ["O", 0.259, 0.4677, 0.8299], ["Ta", 0.1114, 0.6353, 0.9325], ["O", 0.7801, 0.9899, 0.9432], ["Nb", 0.6709, 0.1113, 0.9177], ["O", 0.4558, 0.6606, 0.9516], ["O", 0.6938, 0.406, 0.7443], ["Ta", 0.4577, 0.2557, 0.4794], ["O", 0.9798, 0.5468, 0.8315], ["O", 0.5833, 0.3641, 0.4835], ["Ta", 0.7642, 0.5485, 0.754], ["O", 0.6373, 0.6414, 0.9963], ["Ta", 0.8007, 0.9046, 0.8346], ["O", 0.7783, 0.4273, 0.8228], ["Ta", 0.6929, 0.478, 0.8636], ["O", 0.3869, 0.9337, 0.4382], ["O", 0.1069, 0.0266, 0.6295], ["Ta", 0.3619, 0.2672, 0.6975], ["O", 0.7431, 0.9505, 0.789], ["O", 0.2912, 0.2634, 0.7919], ["O", 0.312, 0.9921, 0.5166], ["O", 0.874, 0.7848, 0.6502], ["O", 0.2573, 0.3575, 0.7253], ["Nb", 0.6258, 0.9685, 0.7504], ["O", 0.1578, 0.3889, 0.4524], ["Ta", 0.1509, 0.6951, 0.729], ["Nb", 0.3245, 0.9577, 0.7299], ["O", 0.3311, 0.1501, 0.5923], ["O", 0.4489, 0.6617, 0.8186], ["O", 0.3699, 0.5684, 0.4571], ["Ta", 0.5867, 0.7016, 0.7967], ["O", 0.089, 0.3674, 0.7927], ["O", 0.9037, 0.238, 0.8093], ["Ta", 0.976, 0.919, 0.6362], ["O", 0.3, 0.6927, 0.6], ["O", 0.1109, 0.6199, 0.9875], ["O", 0.0174, 0.2558, 0.9358], ["O", 0.1758, 0.7834, 0.5354], ["Nb", 0.8692, 0.7965, 0.7018], ["O", 0.5642, 0.4601, 0.952], ["Nb", 0.2701, 0.9906, 0.4658], ["O", 0.5588, 0.4554, 0.8319], ["Ta", 0.7042, 0.4658, 0.4715], ["O", 0.1826, 0.56, 0.5096], ["O", 0.2539, 0.0028, 0.9204], ["O", 0.6454, 0.0814, 0.7146], ["O", 0.8102, 0.3711, 0.4472], ["O", 0.2213, 0.7644, 0.9287], ["O", 0.2629, 0.2124, 0.6594], ["O", 0.1954, 0.8392, 0.462], ["Nb", 0.261, 0.0665, 0.6354], ["O", 0.3563, 0.3618, 0.509], ["Nb", 0.5356, 0.4058, 0.7581], ["O", 0.6957, 0.9781, 0.871], ["O", 0.408, 0.0073, 0.6483], ["O", 0.8629, 0.8267, 0.8875], ["O", 0.6377, 0.581, 0.4387], ["Nb", 0.4023, 0.5179, 0.8405], ["O", 0.726, 0.1699, 0.575], ["O", 0.3721, 0.4167, 0.9729], ["O", 0.9989, 0.7465, 0.7327], ["O", 0.5148, 0.2671, 0.7816], ["O", 0.5581, 0.8175, 0.7653], ["O", 0.1562, 0.0776, 0.4373], ["O", 0.9037, 0.4747, 0.7641], ["Nb", 0.9291, 0.6753, 0.8556], ["O", 0.3619, 0.5967, 0.8835], ["O", 0.7345, 0.835, 0.4613], ["O", 0.5803, 0.2056, 0.8874], ["O", 0.2356, 0.0052, 0.6919], ["Ta", 0.9081, 0.3856, 0.9231], ["O", 0.8797, 0.3594, 0.9766], ["O", 0.7939, 0.5444, 0.9502], ["O", 0.3994, 0.1425, 0.8476], ["O", 0.8848, 0.875, 0.9902], ["Nb", 0.2339, 0.416, 0.7758], ["Nb", 0.8061, 0.957, 0.4832], ["O", 0.381, 0.1499, 0.7301], ["O", 0.7944, 0.6024, 0.8733], ["Ta", 0.595, 0.8592, 0.8913], ["Ta", 0.9419, 0.4001, 0.8098], ["O", 0.5445, 0.9993, 0.5703], ["O", 0.2631, 0.8124, 0.7389], ["O", 0.9962, 0.7515, 0.9483], ["O", 0.9661, 0.9333, 0.6884], ["Ta", 0.4167, 0.2326, 0.8936], ["O", 0.1801, 0.5625, 0.7579], ["O", 0.5576, 0.9869, 0.9225], ["O", 0.2505, 0.2228, 0.9044], ["Ta", 0.2747, 0.4647, 0.4802], ["Nb", 0.9109, 0.8909, 0.9346], ["O", 0.7987, 0.6407, 0.7143], ["O", 0.2952, 0.944, 0.59], ["O", 0.7533, 0.3857, 0.9014]]}, "structure_after_r2scan": {"lattice_angstrom": [[11.81, 0.0, 0.0], [0.0, 11.81, 0.0], [0.0, 0.0, 35.617]], "sites_fractional": [["In", 0.0093, 0.0015, 0.4142], ["In", 0.2413, 0.2427, 0.4182], ["In", 0.0431, 0.4947, 0.4159], ["In", 0.246, 0.7484, 0.409], ["In", 0.5061, 0.0287, 0.4087], ["In", 0.7264, 0.2215, 0.4242], ["In", 0.4826, 0.4934, 0.4155], ["In", 0.7267, 0.7196, 0.4176], ["P", 0.1286, 0.3621, 0.3688], ["P", 0.3663, 0.1329, 0.3687], ["P", 0.1182, 0.8727, 0.3696], ["P", 0.3794, 0.6284, 0.3708], ["P", 0.6205, 0.3658, 0.3765], ["P", 0.8709, 0.1257, 0.377], ["P", 0.6264, 0.8742, 0.3759], ["P", 0.8794, 0.6129, 0.3799], ["In", 0.9917, 0.2437, 0.3312], ["In", 0.2485, 0.9986, 0.3306], ["In", 0.991, 0.7411, 0.3325], ["In", 0.251, 0.4997, 0.3308], ["In", 0.5007, 0.2532, 0.3312], ["In", 0.7522, 0.9989, 0.333], ["In", 0.5039, 0.7559, 0.3309], ["In", 0.7473, 0.4929, 0.3354], ["P", 0.125, 0.125, 0.2901], ["P", 0.375, 0.375, 0.2901], ["P", 0.125, 0.625, 0.2901], ["P", 0.375, 0.875, 0.2901], ["P", 0.625, 0.125, 0.2901], ["P", 0.875, 0.375, 0.2901], ["P", 0.625, 0.625, 0.2901], ["P", 0.875, 0.875, 0.2901], ["In", 0.0, 0.0, 0.2487], ["In", 0.25, 0.25, 0.2487], ["In", 0.0, 0.5, 0.2487], ["In", 0.25, 0.75, 0.2487], ["In", 0.5, 0.0, 0.2487], ["In", 0.75, 0.25, 0.2487], ["In", 0.5, 0.5, 0.2487], ["In", 0.75, 0.75, 0.2487], ["P", 0.125, 0.375, 0.2072], ["P", 0.375, 0.125, 0.2072], ["P", 0.125, 0.875, 0.2072], ["P", 0.375, 0.625, 0.2072], ["P", 0.625, 0.375, 0.2072], ["P", 0.875, 0.125, 0.2072], ["P", 0.625, 0.875, 0.2072], ["P", 0.875, 0.625, 0.2072], ["In", 0.0, 0.25, 0.1658], ["In", 0.25, 0.0, 0.1658], ["In", 0.0, 0.75, 0.1658], ["In", 0.25, 0.5, 0.1658], ["In", 0.5, 0.25, 0.1658], ["In", 0.75, 0.0, 0.1658], ["In", 0.5, 0.75, 0.1658], ["In", 0.75, 0.5, 0.1658], ["P", 0.125, 0.125, 0.1243], ["P", 0.375, 0.375, 0.1243], ["P", 0.125, 0.625, 0.1243], ["P", 0.375, 0.875, 0.1243], ["P", 0.625, 0.125, 0.1243], ["P", 0.875, 0.375, 0.1243], ["P", 0.625, 0.625, 0.1243], ["P", 0.875, 0.875, 0.1243], ["In", 0.0001, 0.0008, 0.0827], ["In", 0.2515, 0.2484, 0.0831], ["In", 0.0036, 0.4957, 0.084], ["In", 0.2481, 0.7523, 0.0847], ["In", 0.4999, 0.005, 0.0826], ["In", 0.7519, 0.2472, 0.0815], ["In", 0.5047, 0.4978, 0.0822], ["In", 0.7419, 0.7554, 0.0817], ["P", 0.1198, 0.3642, 0.0407], ["P", 0.388, 0.1414, 0.0402], ["P", 0.1308, 0.8785, 0.0422], ["P", 0.3667, 0.6219, 0.0452], ["P", 0.6303, 0.3734, 0.0381], ["P", 0.8811, 0.1251, 0.039], ["P", 0.6212, 0.8864, 0.0388], ["P", 0.8728, 0.6194, 0.0461], ["In", 0.0141, 0.2336, 0.9953], ["In", 0.2615, 0.0082, 0.0058], ["In", 0.9947, 0.7474, 0.0083], ["In", 0.2387, 0.5, 0.0045], ["In", 0.4874, 0.2851, 0.9936], ["In", 0.7589, 0.0008, 0.9973], ["In", 0.4863, 0.7488, 0.0057], ["In", 0.7846, 0.4774, 0.0022], ["Nb", 0.3405, 0.8502, 0.9274], ["O", 0.7568, 0.0769, 0.4592], ["O", 0.4465, 0.8329, 0.8864], ["O", 0.4542, 0.1991, 0.9449], ["O", 0.4928, 0.3725, 0.7113], ["O", 0.6216, 0.5896, 0.8861], ["O", 0.6524, 0.012, 0.6351], ["O", 0.7744, 0.9557, 0.5347], ["O", 0.3766, 0.8833, 0.9779], ["O", 0.0768, 0.7994, 0.6138], ["O", 0.1547, 0.1186, 0.9744], ["Nb", 0.1527, 0.1156, 0.919], ["Nb", 0.2049, 0.7996, 0.581], ["O", 0.9287, 0.7959, 0.8154], ["O", 0.9138, 0.0233, 0.8376], ["O", 0.3816, 0.3502, 0.4379], ["O", 0.8678, 0.9779, 0.6077], ["O", 0.0119, 0.4952, 0.9232], ["Ta", 0.4166, 0.1423, 0.7951], ["O", 0.7667, 0.5188, 0.5121], ["Ta", 0.4064, 0.5215, 0.9318], ["O", 0.9709, 0.3446, 0.8651], ["O", 0.4256, 0.389, 0.8908], ["O", 0.1924, 0.651, 0.6823], ["O", 0.0756, 0.6819, 0.8816], ["O", 0.1393, 0.6306, 0.4358], ["O", 0.4885, 0.9406, 0.7119], ["Ta", 0.6497, 0.6196, 0.943], ["O", 0.5539, 0.1693, 0.4429], ["O", 0.3205, 0.016, 0.7793], ["Nb", 0.5495, 0.0563, 0.6698], ["O", 0.9678, 0.6865, 0.4863], ["O", 0.7655, 0.6562, 0.7948], ["O", 0.6061, 0.5668, 0.7629], ["O", 0.6844, 0.1488, 0.9638], ["O", 0.419, 0.4637, 0.7802], ["O", 0.3339, 0.1462, 0.4628], ["O", 0.2405, 0.5295, 0.9394], ["O", 0.7536, 0.8605, 0.7185], ["O", 0.036, 0.9817, 0.9227], ["O", 0.837, 0.1773, 0.8933], ["Nb", 0.9437, 0.1737, 0.8533], ["O", 0.9532, 0.9407, 0.4655], ["O", 0.5061, 0.2043, 0.6637], ["O", 0.6622, 0.7807, 0.9262], ["Ta", 0.4052, 0.0439, 0.5574], ["Nb", 0.7188, 0.0194, 0.5821], ["O", 0.6594, 0.801, 0.8394], ["Nb", 0.112, 0.7022, 0.4886], ["O", 0.4606, 0.1585, 0.5238], ["O", 0.089, 0.137, 0.869], ["O", 0.5473, 0.0356, 0.7828], ["O", 0.2801, 0.4595, 0.8304], ["Ta", 0.1089, 0.6272, 0.9326], ["O", 0.7956, 0.9846, 0.9368], ["Nb", 0.6901, 0.111, 0.9142], ["O", 0.4434, 0.6732, 0.949], ["O", 0.7109, 0.3983, 0.743], ["Ta", 0.4545, 0.2526, 0.4803], ["O", 0.006, 0.5498, 0.8235], ["O", 0.5784, 0.3598, 0.4852], ["Ta", 0.7823, 0.5387, 0.7561], ["O", 0.6321, 0.6523, 0.994], ["Ta", 0.8151, 0.9024, 0.8324], ["O", 0.7957, 0.4432, 0.8165], ["Ta", 0.7142, 0.4808, 0.8618], ["O", 0.3817, 0.9286, 0.4353], ["O", 0.1145, 0.0159, 0.6299], ["Ta", 0.3749, 0.2611, 0.6965], ["O", 0.7572, 0.9487, 0.7866], ["O", 0.3113, 0.2578, 0.7913], ["O", 0.3193, 0.9818, 0.515], ["O", 0.8803, 0.774, 0.6502], ["O", 0.2747, 0.3542, 0.7251], ["Nb", 0.6382, 0.9593, 0.7487], ["O", 0.1582, 0.3898, 0.452], ["Ta", 0.1669, 0.6871, 0.7283], ["Nb", 0.3357, 0.9521, 0.7303], ["O", 0.3334, 0.1417, 0.5917], ["O", 0.4709, 0.6532, 0.8195], ["O", 0.3763, 0.5644, 0.458], ["Ta", 0.6047, 0.6992, 0.7959], ["O", 0.1095, 0.3599, 0.7916], ["O", 0.9168, 0.2381, 0.8061], ["Ta", 0.9808, 0.9101, 0.6361], ["O", 0.286, 0.6817, 0.5866], ["O", 0.111, 0.6194, 0.9876], ["O", 0.0324, 0.2436, 0.9333], ["O", 0.1411, 0.7939, 0.5325], ["Nb", 0.8791, 0.7845, 0.7016], ["O", 0.5602, 0.4813, 0.946], ["Nb", 0.2694, 0.9874, 0.4648], ["O", 0.5755, 0.4385, 0.8337], ["Ta", 0.7026, 0.4584, 0.4734], ["O", 0.1835, 0.5653, 0.5079], ["O", 0.2645, 0.9848, 0.9188], ["O", 0.6544, 0.0724, 0.7129], ["O", 0.8061, 0.3616, 0.4494], ["O", 0.2239, 0.7524, 0.9291], ["O", 0.2714, 0.204, 0.66], ["O", 0.1928, 0.8374, 0.4604], ["Nb", 0.2681, 0.06, 0.6351], ["O", 0.35, 0.3569, 0.5088], ["Nb", 0.5552, 0.3947, 0.7577], ["O", 0.7108, 0.9851, 0.8683], ["O", 0.4128, 0.9979, 0.6466], ["O", 0.8737, 0.8229, 0.8831], ["O", 0.6416, 0.5744, 0.4394], ["Nb", 0.4242, 0.5092, 0.8406], ["O", 0.7303, 0.1601, 0.5747], ["O", 0.3758, 0.4165, 0.9765], ["O", 0.0134, 0.7348, 0.7305], ["O", 0.5341, 0.256, 0.781], ["O", 0.5671, 0.8088, 0.7631], ["O", 0.1544, 0.0764, 0.437], ["O", 0.9263, 0.4631, 0.7589], ["Nb", 0.9525, 0.674, 0.8495], ["O", 0.3793, 0.5915, 0.8836], ["O", 0.73, 0.8274, 0.4622], ["O", 0.6002, 0.2177, 0.8882], ["O", 0.246, 0.9983, 0.6926], ["Ta", 0.9262, 0.365, 0.9189], ["O", 0.8842, 0.3538, 0.9721], ["O", 0.7914, 0.5631, 0.9502], ["O", 0.4223, 0.1409, 0.8483], ["O", 0.8871, 0.8756, 0.9864], ["Nb", 0.2547, 0.4114, 0.7757], ["Nb", 0.8051, 0.9491, 0.4825], ["O", 0.3949, 0.1441, 0.7287], ["O", 0.8313, 0.597, 0.8695], ["Ta", 0.6031, 0.8674, 0.888], ["Ta", 0.962, 0.3987, 0.8058], ["O", 0.5484, 0.9916, 0.5687], ["O", 0.2739, 0.8072, 0.7394], ["O", 0.9928, 0.74, 0.9466], ["O", 0.9711, 0.9236, 0.6884], ["Ta", 0.4364, 0.231, 0.8949], ["O", 0.2008, 0.5572, 0.7582], ["O", 0.5659, 0.9981, 0.917], ["O", 0.271, 0.2058, 0.9046], ["Ta", 0.275, 0.4645, 0.4798], ["Nb", 0.92, 0.884, 0.9309], ["O", 0.8105, 0.6297, 0.7156], ["O", 0.2988, 0.9339, 0.5879], ["O", 0.7714, 0.3886, 0.8997]]}, "definitions": "The barrier for holes is the channel's valence edge less the insulator's, and that for electrons is the insulator's conduction edge less the channel's. By our own rule, the glass's valence edge passes over one filled level for every 20 anions, which in oxides usually puts it 0.2 to 0.7 eV under the highest, and with nitrogen can put it further. Its conduction edge passes over up to as many empty levels that are spread over fewer than ten atoms.", "run_times": ["r²SCAN and HSE06 on the channel's crystal in our DFT code (8 atoms): 28 s on 16 vCPUs (AMD EPYC).", "melt, quench and vibrations of the glass with PET-MAD, 6 runs (98 atoms): 1,525 to 1,622 s each on 4 vCPUs (AMD EPYC).", "r²SCAN relaxation of the glass in our DFT code, 6 runs (98 atoms): 204 to 607 s each on 16 vCPUs (AMD EPYC, Intel Xeon).", "levels of the glass in our DFT code, once with HSE06 and twice with dielectric-dependent PBE0, 6 runs (98 atoms): 235 to 574 s each on 16 vCPUs (AMD EPYC, Intel Xeon).", "melt and quench of the insulator on the channel with PET-MAD, 10 runs (233 atoms): 702 to 1,533 s each on 16 vCPUs (AMD EPYC, Intel Xeon).", "r²SCAN relaxation of the stack in our DFT code, 10 runs (233 atoms): 238 to 518 s each on 16 vCPUs (AMD EPYC, Intel Xeon)."]}